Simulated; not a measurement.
{"formula": "RbBO2", "space_group": "R-3c", "property": "electronic permittivity and Born charges", "method": {"name": "HSE06 perturbation theory, with the ions held, on the structure from r²SCAN", "program": "dft", "known_error": "In our tests of HSE06 on 19 crystals without moments, the electronic permittivity was typically 2% from the measured one, and at worst 35% too low."}, "notes": ["The indices and the reflectance, at normal incidence, hold well below the gap and above the vibrations, and the polarisability is by Clausius and Mossotti's relation. A single permittivity is a mean over directions, and the single index and the reflectance follow from the mean electronic permittivity. The principal indices are listed lowest first, and the birefringence is their spread.", "Tensors have x along a and y in the plane of a and b, and a Born tensor is that of the atom at its site's listed position, with a row for each direction of the field. An element's sites are numbered in the structure's order.", "The structure's stability wasn't tested in HSE06.", "The remaining notes are on the crystal's structure and ground state.", "The gap in r²SCAN is typically 20 to 30% too narrow, by our tests."], "structure": {"cell": {"a": 13.178, "c": 7.719}, "sites": [["Rb", "18e", 0.4388, 0, 0.25], ["B", "18e", 0.1097, 0, 0.25], ["O", "18e", 0.2096, 0, 0.25], ["O", "18e", 0.8952, 0, 0.25]], "relaxed_in": "r²SCAN", "starting_structure": "a measured one from the Crystallography Open Database"}, "values": {"electronic_permittivity": 2.31, "refractive_index": 1.52, "principal_refractive_indices": [1.453, 1.55, 1.55], "birefringence": 0.097, "reflectance_below_the_gap": 0.042, "electronic_polarisability_Å3_per_formula_unit": 4.67, "electronic_permittivity_tensor": [[2.4, 0, 0], [0, 2.4, 0], [0, 0, 2.11]], "born_charges_e": [{"site": "Rb", "mean": 1.24, "tensor": [[1.21, 0, 0], [0, 1.3, -0.03], [0, -0.05, 1.21]]}, {"site": "B", "mean": 1.94, "tensor": [[2.98, 0, 0], [0, 2.26, 0.02], [0, 0.01, 0.59]]}, {"site": "O1", "mean": -1.64, "tensor": [[-2.37, 0, 0], [0, -1.36, -0.06], [0, -0.04, -1.19]]}, {"site": "O2", "mean": -1.54, "tensor": [[-1.4, 0, 0], [0, -2.61, -0.05], [0, -0.05, -0.61]]}]}, "ground_state": {"method": "r²SCAN", "program": "dft", "energy_above_hull_meV_per_atom": 0, "magnetic_order": "none"}, "run_times": {"this_property": ["HSE06 single point (24 atoms, 2×2×2 k-mesh): 34 s on 16 vCPUs (Intel Xeon).", "HSE06 DFPT permittivity and Born charges with their ground state (24 atoms, 2×2×2 k-mesh, further k-points of its own for the field's response): 58 s on 16 vCPUs (Intel Xeon).", "Together these used 25 vCPU-minutes."]}}